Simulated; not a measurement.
{"formula": "SnO2", "space_group": "P4_2/mnm", "property": "point defect", "of": {"defect": "Gd on Sn's site"}, "method": {"name": "r²SCAN supercell at one k-point, searched from several starting structures in PBEsol, relaxed in VASP, given its energies by single points in our DFT code, corrected for its size, and set against HSE06's band edges, with VASP's changes of energy in a larger supercell of 144 atoms, with the 4f electrons of Gd held in the core, as many as Gd³⁺ has, but only in VASP", "program": "VASP 6.6.1 for the supercells' structures, with our DFT code for their energies, our DFT code for the band edges and the permittivity, and pydefect 0.10.1 for the correction", "known_error": "This sort of defect wasn't checked systematically, but donors' levels deeper than 0.1 eV were 0.4 eV from measured ones on average, and anion vacancies' 0.6 eV; any level at which the 4f shell of Gd gains or loses an electron is missing, and so is any charge that needs one, and localised holes were up to 0.8 eV too deep; formation energies were 0.5 eV off for Schottky and Frenkel pairs, nearly all in halides, and a like calculation of neutral oxygen vacancies was 0.8 eV off; those tests had no larger supercell. All those tests but the oxygen vacancies' had VASP's energies for the supercells, and not our DFT code's. The cells weren't relaxed again in our DFT code, which would usually change the energies only slightly. A capture's relaxation and emission peak are more sensitive to that."}, "notes": ["Charges from +1 to −1 were calculated, in a supercell of 72 atoms whose images lie 9.5 Å apart. There, at one mean-value k-point, away from Γ, VASP relaxed twelve defect structures with PBEsol, and then, with r²SCAN, the best at each charge that the defect held. A relaxation stops, often at its first step in the second functional, once it is predicted to gain under 4 meV more in the first or 8 meV in the second, and that gain is counted. One that runs out of steps may have up to 50 meV left. The size correction (after Kumagai and Oba) uses a static permittivity of 9.6 to 11.9 by axis.", "O₂ is taken as no richer than at 1000 K and 1 bar, and all else is at 0 K.", "The remaining notes are on the crystal's structure and ground state.", "The gap of an oxide of Zn, Cd, In or tetravalent Sn in r²SCAN is often half the real one."], "caution": "Some of these results are doubtful; see the notes after them.", "structure": {"cell": {"a": 4.76, "c": 3.201}, "sites": [["Sn", "2a", 0, 0, 0], ["O", "4f", 0.3059, 0.3059, 0]], "relaxed_in": "r²SCAN", "starting_structure": "a measured one from the Crystallography Open Database"}, "values": {"host_band_gap_eV": 2.84, "stable_charges": [0, -1], "further_charges_may_be_stable": true, "transition_levels": [{"charges": "0/-1", "above_valence_band_eV": 0.89, "below_conduction_band_eV": 1.95, "kind": "hole localised at the defect"}], "formation_energy_with_fermi_level_at_valence_band_top_eV": {"+1": 3.42, "0": 3.25, "-1": 4.13}, "formation_energy_with_fermi_level_in_mid_gap_eV": 2.71, "growth_for_these_energies": {"favours_the_defect": "most", "chemical_potentials_from_elements_at_0_K_eV": {"Gd": -8.15, "Sn": -3.41}, "in_equilibrium_with": ["O₂ gas at 1000 K and 1 bar", "solid Gd₂Sn₂O₇ from the Materials Project"]}, "unpaired_electrons_outside_4f_shells": {"0": 1, "-1": 0}, "capture_of_a_carrier": {"charge_before": 0, "captures": "electron", "zero_phonon_line_eV": 1.95, "relaxation_energy_eV": 1.06, "mean_phonon_energy_meV": 49, "huang_rhys_factor": 21.8, "classical_barrier_to_nonradiative_capture_eV": 0.19, "emission_peak_if_radiative_eV": 0.89, "emission_width_at_300_K_eV": 0.63}}, "ground_state": {"method": "r²SCAN", "program": "our DFT code", "energy_above_hull_meV_per_atom": 0, "magnetic_order": "none"}, "notes_on_the_results": {"notes": ["Aligned by the mean electrostatic potential, HSE06's valence-band top lies 0.90 eV below r²SCAN's, and its conduction-band bottom 0.15 eV above r²SCAN's, whose gap is 1.80 eV with the supercell's settings. These values leave out spin–orbit coupling, which hardly changes the ground state's gap. Unless it is said below, a deep level stays put while those edges move, so its depth changes by that edge's shift.", "The formation energies and levels are from single points in our DFT code with r²SCAN, at the same k-point, on the structures that VASP relaxed: the perfect cell's and the defect's at charges of +1 and −1. The elements' energies are our DFT code's too, as the chemical potentials are. The structures, the spins, the orbitals that decide which states count, the trapped hole's binding, the changes in the larger supercell and the relaxation that follows a capture are VASP's. So are r²SCAN's own gap and band edges above, and the energy by which the perfect crystal traps a carrier, which therefore compares only roughly with the energies here. In our DFT code, Gd's seven 4f electrons are in the valence, with their spins parallel to any others.", "With r²SCAN, VASP also relaxed the states that are stable or nearly so in a larger supercell, of 144 atoms whose images lie 13.5 Å apart, and corrected them likewise. That changed their energies by −0.12 eV at +1, −0.04 eV at 0 with the hole trapped and −0.01 eV at −1. The results include those changes, while the structures, the relaxation that follows a capture and any other state's energy are the first cell's. Counting from the valence-band top, the first cell alone gave (0/−1) at 0.85 eV.", "At the level (0/−1) the hole is localised on a single O (one with 1 Gd and 2 Sn neighbours). Its energy is taken from the orbital that it empties, in the distorted cell with that orbital filled, since r²SCAN would spread it out, and moves with the valence-band top from r²SCAN to HSE06. It isn't known whether the defect can turn positive, since no starting structure put a second hole into the first one's distortion.", "At a charge of −1, it has 6 O at 2.20 to 2.24 Å, where Sn had 6 O at 2.06 Å. At a charge of 0 the defect has the localised hole. 79% of its orbital is on one O. The O's 2 bonds to Sn, of 2.01 Å, lengthen by 0.10 Å, and its bond to Gd, of 2.24 Å, lengthens by 0.18 Å.", "At a charge of +1 it or the atoms near it can rearrange, but the best such structure that was found misses being stable by 0.17 eV where it comes nearest: it has 6 O at 2.12 to 2.42 Å, where Sn had 6 O at 2.06 Å, and lies 0.5 Å off the site, and one O atom has moved 1.1 Å off its site, and two O have formed a bond of 1.50 Å.", "At a charge of 0 the defect can capture an electron from the conduction-band bottom, which frees 1.95 eV. The atoms then move, by 3.5 amu^½ Å in mass-weighted distance, and give 1.06 eV to phonons, so the emission peaks at 0.89 eV. Of that relaxation, 0.31 eV is the correction for the cell's size, mostly for the ions' polarisation beyond it. The motion and its forces are only those within the cell. By the forces that set off that motion, the phonons' mean energy is 49 meV, and so the Huang–Rhys factor is 22. That makes the band 0.54 eV wide at half its height in the cold, and 0.63 eV at 300 K. The two states' parabolas cross 0.19 eV up, which is the classical barrier to capture without light. Any error in HSE06's gap passes into these energies. Stiff modes rule the phonons' mean energy, so the Huang–Rhys factor is a lower bound. This isn't the light of a transition within Gd's own d or f shells, which wasn't calculated. In our tests in GaN, this method's emission peaks were 0.15 to 0.9 eV too low.", "In VASP the 4f electrons of Gd are held in the core, so any band edge, level or trapping that they would bring is left out.", "By this method a hole also traps itself in the perfect crystal, by 0.19 eV, so no more than the rest of its depth binds it to the defect.", "Only the nearest neighbours are listed, so longer bonds may be left out. HSE06 often makes so wide a gap too narrow, by a few tenths of an eV or, in the widest, by over 2 eV, so levels may lie further from one edge or both than is given, and one just inside the true gap may be missed. The edges' error also passes into the formation energies of charged states, and of those with a shallow or localised carrier.", "This defect has settled charges or levels only in r²SCAN, so no other functional confirms them. The defect wasn't calculated in DD-RSH-CAM."]}, "run_times": {"this_property": ["Our DFT code, r²SCAN single point, 4 runs: from 2 s (6 atoms, 175 k-points) to 59 s (72 atoms, 1 k-point, spin-polarised, charged cell) on 4 vCPUs, summing to 2.2 min.", "Our DFT code, HSE06 single point (6 atoms, 175 k-points): 9 s on 16 vCPUs (AMD EPYC).", "Our DFT code, r²SCAN single point with band energies (6 atoms, 250 k-points, bands at 4 k-points): 5 s on 4 vCPUs (AMD EPYC).", "Our DFT code, r²SCAN DFPT Γ-point phonons, permittivity and Born charges with their ground state (6 atoms, 192 k-points, further k-points of its own for the field's response): 4 s on one H100 GPU.", "pydefect, finite-size charge corrections, 21 runs: 2 to 6 s each on 4 vCPUs, summing to 63 s.", "Its runs, timed or not, include those on the perfect crystal, and any on an element, but not those behind its hull of competing phases."]}}